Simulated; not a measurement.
{"formula": "LuTiO3Cl", "space_group": "C2/m", "property": "lattice thermal conductivity", "of": {"temperature_K": 300}, "method": {"name": "the phonons' Boltzmann equation with three-phonon, four-phonon and isotope scattering, and wave-like tunnelling between branches, on forces from r²SCAN", "program": "The DFT code, phono3py 4.13 and FourPhonon 1.3, with our own scripts for the force constants", "known_error": "In our test of r²SCAN near 300 K on 44 crystals that are bonded in three dimensions, it lay typically 13% above single crystals' measured values and 50% above polycrystals', and one in ten was off by a factor of 2."}, "notes": ["The crystal is taken as perfectly ordered, and any mixing of its elements on one kind of site, as in a solid solution, would usually lower the conductivity, and greatly if their masses differ widely.", "The conductivity is a mean over directions, for the perfect lattice as it is at 0 K, whether or not that survives to this temperature.", "The force constants were fitted to the forces in 118 randomly displaced supercells, with Born charges found by perturbation theory with r²SCAN.", "The strongest bonds set the cubic forces' share, which says little of a loosely held atom.", "The carriers' medians are weighted by the heat that each mode carries, and that of the free path needn't be the product of the other two. These medians follow whichever modes still carry the heat, so more scattering can raise them.", "The carriers' speed along a direction is only its part that way, and the figures that name no direction are of the mean.", "Branches are counted from the lowest at each wavevector.", "The phonons' mesh has 750 wavevectors, and a listed mode's share of the heat is that of all its equivalent wavevectors together. The modes nearest Γ also stand for the longer waves that the mesh misses, so their shares, and those of the lowest frequencies, depend on the mesh.", "Tunnelling between branches is in the conductivity, and is left out of the shares of the heat and of the medians.", "Wavevectors q are in the reciprocal axes of the conventional cell.", "The remaining notes are on the crystal's structure and ground state.", "In a wide-gap oxide of Ti, V, Nb, Ta, Mo or W, the gap in r²SCAN is typically 0 to 15% below the measured edge of absorption, by our tests."], "caution": "Some of these results are doubtful; see the notes after them.", "values": {"conductivity_W_per_m_K": 3.8, "conductivity_by_axis_W_per_m_K": {"a": 3.6, "b": 5.7, "c": 2.4}, "principal_conductivities_W_per_m_K": [2.0, 3.7, 5.7], "isotopically_pure_conductivity_W_per_m_K": 3.8, "conductivity_in_100_nm_grains_W_per_m_K": 2.8, "conductivity_by_axis_within_one_100_nm_grain_W_per_m_K": {"a": 2.6, "b": 4.5, "c": 1.6}, "frequency_below_which_heat_is_carried_in_100_nm_grains_cm-1": {"50%": 74, "90%": 382}, "percent_of_heat_by_the_lowest_three_branches_in_100_nm_grains": 54, "lattice_thermal_diffusivity_mm2_per_s": 1.7, "isochoric_heat_capacity_MJ_per_m3_K": 2.28, "heat_carriers": {"median_free_path_nm": 20, "median_speed_km_per_s": 2.6, "median_lifetime_ps": 8.2, "percent_of_heat_capacity_that_carries_half_the_heat": 1.0}, "heat_carriers_along_the_best_direction": {"median_speed_km_per_s": 2.2, "median_lifetime_ps": 5.4, "percent_of_heat_capacity_that_carries_half_the_heat": 1.4}, "heat_carriers_along_the_worst_direction": {"median_speed_km_per_s": 1.7, "median_lifetime_ps": 14, "percent_of_heat_capacity_that_carries_half_the_heat": 0.23}, "frequency_below_which_heat_is_carried_cm-1": {"50%": 55, "90%": 328}, "percent_of_heat_by_frequency_cm-1": {"0 to 50": 44, "50 to 100": 28, "100 to 150": 7, "150 to 200": 5, "200 to 250": 4, "250 to 300": 2, "300 to 350": 2, "350 to 400": 2, "400 to 450": 2, "450 to 500": 1, "over 500": 4}, "percent_of_heat_by_branch": {"1": 19, "2": 26, "3": 21, "4": 3, "5": 4, "6": 2, "7 to 36": 25}, "modes_that_carry_the_most_heat": [{"branch": 2, "at": "q = (0, 1/15, 0)", "equivalent_wavevectors": 2, "frequency_cm-1": 17, "speed_km_per_s": 2.9, "lifetime_ps": 160, "percent_of_heat": 3.9}, {"branch": 3, "at": "q = (1/5, 0, 0)", "equivalent_wavevectors": 2, "frequency_cm-1": 35, "speed_km_per_s": 5.0, "lifetime_ps": 36, "percent_of_heat": 3.3}, {"branch": 3, "at": "q = (1/5, 0, −1/5)", "equivalent_wavevectors": 2, "frequency_cm-1": 50, "speed_km_per_s": 5.5, "lifetime_ps": 22, "percent_of_heat": 2.4}, {"branch": 2, "at": "q = (1/5, 1/15, 0)", "equivalent_wavevectors": 4, "frequency_cm-1": 28, "speed_km_per_s": 3.2, "lifetime_ps": 37, "percent_of_heat": 2.2}, {"branch": 3, "at": "q = (1/5, 1/15, 0)", "equivalent_wavevectors": 4, "frequency_cm-1": 48, "speed_km_per_s": 4.9, "lifetime_ps": 15, "percent_of_heat": 2.1}, {"branch": 1, "at": "q = (1/5, 0, 0)", "equivalent_wavevectors": 2, "frequency_cm-1": 19, "speed_km_per_s": 2.6, "lifetime_ps": 87, "percent_of_heat": 2.1}, {"branch": 3, "at": "q = (0, 0, 1/5)", "equivalent_wavevectors": 2, "frequency_cm-1": 34, "speed_km_per_s": 4.6, "lifetime_ps": 20, "percent_of_heat": 1.6}, {"branch": 3, "at": "q = (0, 1/15, 0)", "equivalent_wavevectors": 2, "frequency_cm-1": 35, "speed_km_per_s": 5.7, "lifetime_ps": 16, "percent_of_heat": 1.5}], "heat_capacity_weighted_anharmonic_linewidth_percent_of_frequency": 2.7, "cubic_forces_at_classical_thermal_displacements_percent_of_harmonic": 14, "four_phonon_percent_of_heat_carrying_phonons_scattering": 6, "tunnelling_percent_of_conductivity": 10}, "structure": {"cell": {"a": 9.798, "b": 3.832, "c": 9.617, "beta": 106.55}, "sites": [["Lu", "4i", 0.2262, 0, 0.2034], ["Ti", "4i", 0.3824, 0, 0.5731], ["O", "4i", 0.1692, 0, 0.4333], ["O", "4i", 0.3484, 0, 0.7542], ["O", "4i", 0.422, 0, 0.3734], ["Cl", "4i", 0.1141, 0, 0.9066]], "relaxed_in": "r²SCAN", "starting_structure": "a calculated one from the Materials Project"}, "ground_state": {"method": "r²SCAN", "program": "dft", "energy_above_hull_meV_per_atom": 0, "magnetic_order": "none"}, "notes_on_the_results": {"notes": ["The direction of the lowest principal value lies 11° from the normal to a and b.", "The conductivity would be 6% higher without four-phonon scattering, and 1% lower in the relaxation-time approximation.", "Our own correction for the longest sound waves, which phono3py's mesh samples poorly, gives 12% of the conductivity.", "The grains' walls are taken to scatter every phonon. The conductivity in grains includes 0.38 W/(m K) of tunnelling, which was calculated again with the walls' scattering added to the modes' widths. The values by axis within one grain include tunnelling.", "Tunnelling isn't calculated again for the mean values without four-phonon scattering and with one isotope of each element, but is held at 0.38 W/(m K).", "By the fitted force constants, the lowest optical mode at Γ is 83 cm⁻¹, moving the atoms mostly along b, with 89% of its kinetic energy on Lu; and the lowest mode of the waves that double the cell, at q = (0, 0, 1/2), is 35 cm⁻¹, moving the atoms mostly along b, with 64% of its kinetic energy on Lu, 17% on Ti and 16% on O. Under 40 cm⁻¹ the fit can be off by tens of cm⁻¹, and can hide a weak instability. A mode can be low because its atoms are heavy, so these shares needn't show which atom is held most loosely.", "A separate calculation of its harmonic spectrum, by frozen waves, found no imaginary mode at its own wavevectors."]}, "run_times": {"this_property": ["Drawing of randomly displaced supercells: 2 s on 4 vCPUs (Intel Xeon).", "r²SCAN single point, 38 runs: from 6 s (60 atoms, 2×2×2 k-mesh) to 33 s (60 atoms, 6 k-points) on 16 vCPUs, summing to 12 min.", "r²SCAN single point, 84 runs: from 17 s (36 atoms, 2×2×2 k-mesh) to 60 s (48 atoms, 2×2×2 k-mesh) on 4 vCPUs (Intel Xeon), summing to 58 min.", "r²SCAN DFPT permittivity and Born charges with their ground state (12 atoms, 48 k-points, further k-points of its own for the field's response): 34 s on 16 vCPUs (Intel Xeon).", "phono3py and FourPhonon, phonon Boltzmann transport with three-phonon scattering and randomly sampled four-phonon processes, after a fit of force constants to given forces (12 atoms, 750 three-phonon q-points): 6.2 min on 16 vCPUs (Intel Xeon).", "Together these used 8.7 vCPU-hours."]}}